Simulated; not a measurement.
{"formula": "MgPd5", "space_group": "Cmmm", "property": "electric field gradients and quadrupole couplings", "method": {"name": "r²SCAN", "program": "our DFT code", "known_error": "In our tests on 74 crystals, 83 quadrupole couplings of various elements lay typically 10% from the measured ones, and within 25% four times in five, though small ones can be far off."}, "notes": ["The gradients are for atoms at rest. Vzz is the tensor's principal value of largest size. A coupling is the size of eQVzz/h, for the isotope's tabulated quadrupole moment Q (Stone, IAEA, INDC(NDS)-0833, 2021). A site's number counts its element's sites in the structure's order."], "caution": "Some of these results are doubtful; see the notes after them.", "structure": {"cell": {"a": 3.868, "b": 11.887, "c": 3.93}, "sites": [["Mg", "2a", 0, 0, 0], ["Pd", "2c", 0.5, 0, 0.5], ["Pd", "4i", 0, 0.3341, 0], ["Pd", "4j", 0, 0.1666, 0.5]], "relaxed_in": "r²SCAN", "starting_structure": "a calculated one from the Alexandria database"}, "values": {"sites": {"Mg": {"Vzz_1e21_V_per_m2": 0.18, "asymmetry": 0.06, "Vzz_axis": "along c", "isotope": "25Mg", "quadrupole_coupling_size_MHz": 0.854, "highest_NQR_line_MHz": 0.256}, "Pd1": {"Vzz_1e21_V_per_m2": 3.35, "asymmetry": 0.66, "isotope": "105Pd", "quadrupole_coupling_size_MHz": 53.5, "highest_NQR_line_MHz": 15.0}, "Pd2": {"Vzz_1e21_V_per_m2": 1.59, "asymmetry": 0.29, "isotope": "105Pd", "quadrupole_coupling_size_MHz": 25.4, "highest_NQR_line_MHz": 7.5}, "Pd3": {"Vzz_1e21_V_per_m2": -0.73, "asymmetry": 0.02, "isotope": "105Pd", "quadrupole_coupling_size_MHz": 11.7, "highest_NQR_line_MHz": 3.5}}}, "ground_state": {"method": "r²SCAN", "program": "our DFT code", "energy_above_hull_meV_per_atom": 0, "magnetic_order": "none"}, "notes_on_the_results": {"notes": ["The gradient at Pd1, Pd2 and Pd3 is what is left of large parts that cancel. In our repeats of gradients over 0.3 × 10²¹ V/m² that passed our other checks, our DFT code's and VASP's sizes differed by over a quarter at 3 of 36 sites of Pd and 12 of 55 of Pt.", "At Pd1, Pd2 and Pd3, a coarser mesh of k-points may change the gradient by up to a quarter, or by 0.04 × 10²¹ V/m² where it is small.", "The remaining notes are on the crystal's structure and ground state.", "Learned potentials relaxed some other structures of this formula and put them higher, and DFT didn't calculate them, so one may still be lower."]}, "run_times": {"this_property": ["Our DFT code, r²SCAN single point with electric field gradients (6 atoms, 4,116 k-points): 18 s on 16 vCPUs (AMD EPYC).", "Our DFT code, r²SCAN single point with electric field gradients (6 atoms, 2,112 k-points): 31 s on 4 vCPUs (AMD EPYC).", "Together these used 6.9 vCPU-minutes."]}}